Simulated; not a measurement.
{"formula": "LaMgPd4Sb2", "space_group": "R-3m", "property": "Mössbauer parameters", "of": {"nucleus": "121Sb"}, "method": {"name": "r²SCAN", "program": "dft", "known_error": "In our tests its isomer shifts missed 16 measured ones by 0.5 mm/s on average, and its quadrupole couplings missed 83 measured ones of various elements, three of them Sb's, by 10% in the median."}, "notes": ["The parameters are for atoms at rest. Velocities are for the γ ray of 37.13 keV. The coupling is eQVzz, for the ground level's tabulated quadrupole moment Q of −543 mb (Stone, IAEA, INDC(NDS)-0833, 2021).", "The isomer shift is against InSb, from the density at the nucleus by a straight line that is fitted to the measured shifts of 16 sites. In our tests that line put InSb itself at +0.47 mm/s, and not at zero. How well it ranks similar crystals hasn't been tested.", "Spin–orbit coupling is left out, which can move the gradients at and beside Sb. In our tests it moved some heavy elements' by next to nothing, and Bi's in Bi₂Se₃ by over half."], "structure": {"cell": {"a": 4.549, "c": 26.442}, "sites": [["La", "3a", 0, 0, 0], ["Mg", "3b", 0, 0, 0.5], ["Pd", "6c", 0, 0, 0.1394], ["Pd", "6c", 0, 0, 0.4027], ["Sb", "6c", 0, 0, 0.2453]], "relaxed_in": "r²SCAN", "starting_structure": "a calculated one from the Alexandria database"}, "values": {"sites": {"Sb": {"isomer_shift_mm_per_s": 1.85, "quadrupole_coupling_mm_per_s": 1.25, "Vzz_1e21_V_per_m2": -2.86, "asymmetry": 0, "Vzz_axis": "along c (towards a neighbouring Pd)"}}}, "ground_state": {"method": "r²SCAN", "program": "dft", "energy_above_hull_meV_per_atom": 80, "magnetic_order": "none"}, "notes_on_the_results": {"notes": ["By Löwdin's projections, Sb's valence shell holds 1.55 s and 3.71 p electrons, of which the p orbital along the axis of Vzz holds 1.29 electrons, and the two across it 1.21 each on average. These counts move charge from anions to cations, so they compare only between sites with like neighbours, and to about 0.03 electron. In our tests an imbalance of under 0.2 electron followed the gradient poorly. In a few test crystals an s electron was worth about −19 mm/s of shift, and a p electron +1."]}, "run_times": {"this_property": ["r²SCAN single point with electric field gradients, 2 runs (8 atoms): 9 s (1,372 k-points) and 18 s (2,916 k-points) on 16 vCPUs (AMD EPYC).", "r²SCAN single point (8 atoms, 722 k-points): 28 s on 4 vCPUs (AMD EPYC).", "Together these used 9.1 vCPU-minutes."]}}